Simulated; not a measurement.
{"formula": "V2RhPd6", "space_group": "C2/m", "property": "Bader charges", "method": {"name": "r²SCAN, with Bader's analysis of the density", "program": "our DFT code", "known_error": "In our tests on over 100 crystals, our DFT code's and VASP's mean charges of an element differed by 0.01 e in the median, and by about 0.3 e at most, in perchlorates, where our DFT code's match a calculation with all the electrons."}, "notes": ["Sites are numbered by element in the order of the structure's list, and are given only where an element's atoms differ by 0.05 e or more.", "A Bader charge is not an oxidation state: in a salt it's usually smaller, and in an alloy it also counts how the atoms share the space.", "Our own script averages the atoms' charges, and gives any maximum of the density on a bond between two like atoms of a non-metal or metalloid to those atoms.", "Electrons between the atoms, as in an electride, count as an atom's unless the density has a maximum there.", "The remaining notes are on the crystal's structure and ground state.", "r²SCAN can give a metal moments that are too large, or that the real one lacks, and can choose the wrong order."], "structure": {"cell": {"a": 11.739, "b": 3.789, "c": 6.15, "beta": 108.39}, "sites": [["V", "4i", 0.4444, 0, 0.68], ["Rh", "2a", 0, 0, 0], ["Pd", "4i", 0.1049, 0, 0.6619], ["Pd", "4i", 0.2176, 0, 0.3359], ["Pd", "4i", 0.3357, 0, 1]], "relaxed_in": "r²SCAN", "starting_structure": "a calculated one from the Alexandria database"}, "values": {"mean_charges_e": {"V": 1.25, "Rh": -0.39, "Pd": -0.35}, "charges_of_unlike_sites_e": {"Pd1": -0.45, "Pd2": -0.34, "Pd3": -0.26}, "mean_basin_volumes_Å3": {"V": 10.0, "Rh": 15.6, "Pd": 15.7}}, "ground_state": {"method": "r²SCAN", "program": "our DFT code", "energy_above_hull_meV_per_atom": 41, "magnetic_order": "antiferromagnetic"}, "run_times": {"this_property": ["Our DFT code, r²SCAN single point with Bader charges, 2 runs (18 atoms, 392 k-points, spin-polarised): 3.0 to 4.4 min each on 16 vCPUs (AMD EPYC)."]}}